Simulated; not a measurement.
{"formula": "BaSrMgSi2O7", "space_group": "P2_1", "property": "point defect", "of": {"defect": "Al on Mg's site"}, "method": {"name": "r²SCAN supercell at one k-point, searched from several starting structures in PBEsol, corrected for its size, and set against HSE06's band edges", "program": "VASP 6.6.1, with our DFT code for the band edges and the permittivity, and pydefect 0.10.1 for the correction"}, "notes": ["Charges from +1 to −1 were calculated, in a supercell of 48 atoms whose images lie 9.6 Å apart. There, at one mean-value k-point, away from Γ, VASP relaxed ten defect structures with PBEsol, and then, with r²SCAN, the best at each charge that the defect held. A relaxation stops, often at its first step in the second functional, once it is predicted to gain under 4 meV more in the first or 8 meV in the second, and that gain is counted. One that runs out of steps may have up to 50 meV left. The size correction (after Kumagai and Oba) uses a static permittivity of 7.1 to 8.4 by axis.", "The remaining notes are on the crystal's structure and ground state.", "The gap in r²SCAN is typically 20 to 30% too narrow, by our tests."], "caution": "Some of these results are doubtful; see the notes after them.", "structure": {"cell": {"a": 5.275, "b": 8.122, "c": 8.126, "beta": 90.91}, "sites": [["Ba", "2a", 0.0131, 0, 0.0881], ["Sr", "2a", 0.0042, 0.6662, 0.4162], ["Mg", "2a", 0.4979, 0.8335, 0.747], ["Si", "2a", 0.4446, 0.4708, 0.6016], ["Si", "2a", 0.4562, 0.1952, 0.8767], ["O", "2a", 0.2397, 0.6911, 0.1273], ["O", "2a", 0.2513, 0.9727, 0.4045], ["O", "2a", 0.2953, 0.4111, 0.4347], ["O", "2a", 0.3109, 0.0274, 0.8189], ["O", "2a", 0.3122, 0.642, 0.6613], ["O", "2a", 0.3357, 0.2551, 0.0503], ["O", "2a", 0.3492, 0.3333, 0.7404]], "relaxed_in": "r²SCAN", "starting_structure": "a calculated one from the Materials Project"}, "values": {"host_band_gap_eV": 6.3, "stable_charges": [1, -1], "transition_levels": [{"charges": "+1/-1", "above_valence_band_eV": 6.04, "below_conduction_band_eV": 0.26}], "formation_energy_with_fermi_level_at_valence_band_top_eV": {"+1": -4.22, "-1": 7.86}, "formation_energy_with_fermi_level_in_mid_gap_eV": -1.07, "growth_for_these_energies": {"favours_the_defect": "most", "chemical_potentials_from_elements_at_0_K_eV": {"Al": -1.42, "Mg": -1.51}, "in_equilibrium_with": ["elemental Si", "solid Ba₂MgSi₂O₇ from the Materials Project", "solid Sr₂MgSi₂O₇ from the Materials Project", "solid BaSiO₃ from the Materials Project", "solid BaAl₂Si₂O₈ from the Materials Project", "solid BaSr₂MgSi₂O₈ from the Materials Project"]}}, "ground_state": {"method": "r²SCAN", "program": "our DFT code", "energy_above_hull_meV_per_atom": 1, "magnetic_order": "none"}, "notes_on_the_results": {"notes": ["Aligned by the mean electrostatic potential, HSE06's valence-band top lies 0.81 eV below r²SCAN's, and its conduction-band bottom 0.27 eV above r²SCAN's, whose gap is 5.22 eV with the supercell's settings. Unless it is said below, a deep level stays put while those edges move, so its depth changes by that edge's shift.", "The level (+1/−1) takes more than one electron at once (negative U), and there the charge 0 lies 0.16 eV higher by a hydrogen-like estimate.", "At a charge of +1, it has 4 O at 1.78 Å, where Mg had 4 O at 1.96 Å. At a charge of −1, it has 4 O at 1.89 to 1.97 Å, where Mg had 4 O at 1.96 Å, and lies 0.5 Å off the site, and one O atom has moved 1.0 Å off its site.", "These energies put the crystal 1 meV per atom above its competing phases of other formulas, which is within the functional's error, so it is taken as level with them, which narrows the chemical potentials' range or fixes them.", "O₂ is taken as no richer than at 1000 K and 1 bar, and all else is at 0 K. With the Fermi level less than 4.22 eV above the valence-band top its energy is below zero, so it would form until it had pushed the Fermi level back.", "Only the nearest neighbours are listed, so longer bonds may be left out. HSE06 often makes so wide a gap too narrow, by a few tenths of an eV or, in the widest, by over 2 eV, so levels may lie further from one edge or both than is given, and one just inside the true gap may be missed. The edges' error also passes into the formation energies of charged states, and of those with a shallow or localised carrier."], "on_the_method": {"known_error": "Twenty donors' levels were 0.15 eV from measured ones on average, but the seven deeper than 0.1 eV were 0.4 off and the worst 1.4; formation energies were 0.5 eV off for Schottky and Frenkel pairs, nearly all in halides, and a like calculation of neutral oxygen vacancies was 0.8 eV off."}}, "run_times": {"this_property": ["Our DFT code, r²SCAN single point (24 atoms, 24 k-points): 21 s on 4 vCPUs (Intel Xeon).", "Our DFT code, HSE06 single point (24 atoms, 16 k-points): 82 s on 16 vCPUs (Intel Xeon).", "Our DFT code, r²SCAN single point with band energies (24 atoms, 54 k-points, bands at 4 k-points): 32 s on 4 vCPUs (Intel Xeon).", "Our DFT code, r²SCAN DFPT Γ-point phonons, permittivity and Born charges with their ground state (24 atoms, 24 k-points, further k-points of its own for the field's response): 59 s on 16 vCPUs (AMD EPYC).", "pydefect, finite-size charge corrections, 9 runs: 2 s each on 4 vCPUs, summing to 18 s.", "Its runs, timed or not, include those on the perfect crystal, and any on an element, but not those behind its hull of competing phases."]}}